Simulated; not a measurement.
{"series": "Ions by the loss of OH from Ru(OH)ₙ, in the gas", "what_changes": "the number of OH ligands, n", "about": "These values are gathered from the members' own records, and the series may have further members that aren't given here. A pair of members is compared in the methods that have both. The methods disagree on it if two put it in opposite orders, each by more than any stated margin, and it's otherwise too close to tell if one is within that margin. Signs are counted likewise. A percentage is null where the mean size is within the margin. Agreement between methods doesn't show that they're right.", "quantities": [{"quantity": "the threshold at 0 K of dissociative attachment, with the electron on what is lost, in eV", "methods_and_checks": ["A threshold is the least energy that an electron has to bring for the parts at rest, with no barrier or resonance calculated, and a negative one means that the step gives out energy. Single points in PySCF, in a triple-zeta basis with diffuse functions (quadruple zeta for CCSD(T)), on ωB97X-D3(BJ) structures, with a shared spin–orbit shift and, unless the value is vertical, zero-point energy. A member may never have been made. Each ion has the lowest form that any start reached. Other isomers weren't searched for, and may lie lower. Thresholds of attachment aren't checked against measurements."], "members": [{"member": "e⁻ + Ru(OH) → Ru + OH⁻", "note": "One determinant may give only part of the spin–orbit lowering of the free Ru, so thresholds that produce it may be too high.", "ωB97M-V": 1.75, "PBE0-D3(BJ)": 1.61, "r²SCAN-D4": 1.74, "B2GP-PLYP-D3(BJ)": 1.52, "CCSD(T)": 1.48}, {"member": "e⁻ + Ru(OH)2 → Ru(OH) + OH⁻", "ωB97M-V": 2.17, "PBE0-D3(BJ)": 2.37, "r²SCAN-D4": 2.47, "B2GP-PLYP-D3(BJ)": 2.26, "CCSD(T)": 2.36}, {"member": "e⁻ + Ru(OH)3 → Ru(OH)2 + OH⁻", "ωB97M-V": 1.34, "PBE0-D3(BJ)": 1.39, "r²SCAN-D4": 1.58, "B2GP-PLYP-D3(BJ)": 1.3, "CCSD(T)": 1.24}, {"member": "e⁻ + Ru(OH)4 → Ru(OH)3 + OH⁻", "ωB97M-V": 1.09, "PBE0-D3(BJ)": 1.2, "r²SCAN-D4": 1.38, "B2GP-PLYP-D3(BJ)": 1.18, "CCSD(T)": 1.15}], "agreement": {"margin": 0.05, "all methods": {"on_each_member's_sign": {"agree": 4, "disagree": 0}, "on_each_pair's_order": {"agree": 6, "disagree": 0}}, "PBE0-D3(BJ) against ωB97M-V": {"on_each_member's_sign": {"agree": 4, "disagree": 0}, "on_each_pair's_order": {"agree": 6, "disagree": 0}, "mean_difference": 0.055, "mean_absolute_difference_as_percent_of_the_mean_size": 7.9, "mean_absolute_difference_in_changes_between_members_as_percent_of_their_mean_size": 29.6}, "r²SCAN-D4 against ωB97M-V": {"on_each_member's_sign": {"agree": 4, "disagree": 0}, "on_each_pair's_order": {"agree": 6, "disagree": 0}, "mean_difference": 0.205, "mean_absolute_difference_as_percent_of_the_mean_size": 13.2, "mean_absolute_difference_in_changes_between_members_as_percent_of_their_mean_size": 26.8}, "B2GP-PLYP-D3(BJ) against ωB97M-V": {"on_each_member's_sign": {"agree": 4, "disagree": 0}, "on_each_pair's_order": {"agree": 6, "disagree": 0}, "mean_difference": -0.0225, "mean_absolute_difference_as_percent_of_the_mean_size": 7.1, "mean_absolute_difference_in_changes_between_members_as_percent_of_their_mean_size": 29.9}, "CCSD(T) against ωB97M-V": {"on_each_member's_sign": {"agree": 4, "disagree": 0}, "on_each_pair's_order": {"agree": 6, "disagree": 0}, "mean_difference": -0.03, "mean_absolute_difference_as_percent_of_the_mean_size": 9.8, "mean_absolute_difference_in_changes_between_members_as_percent_of_their_mean_size": 42.2}}}, {"quantity": "the threshold at 0 K of dissociative ionisation, in eV", "methods_and_checks": ["A threshold is the least energy that an electron has to bring for the parts at rest, with no barrier or resonance calculated, and a negative one means that the step gives out energy. Single points in PySCF, in a triple-zeta basis with diffuse functions (quadruple zeta for CCSD(T)), on ωB97X-D3(BJ) structures, with a shared spin–orbit shift and, unless the value is vertical, zero-point energy. A member may never have been made. Each ion has the lowest form that any start reached. Other isomers weren't searched for, and may lie lower. The check that follows covers only the members that are marked as within it. On 16 measured thresholds of dissociative ionisation (of halomethanes, three hydrides and three carbonyls), ωB97M-V is off by a mean of 0.25 eV (2.1%), which passes the limit of 3% that was set beforehand, as do its trends."], "members": [{"member": "e⁻ + Ru(OH) → Ru⁺ + OH + 2 e⁻", "note": "One determinant may give only part of the spin–orbit lowering of the free Ru⁺, so thresholds that produce it may be too high.", "ωB97M-V": 10.33, "PBE0-D3(BJ)": 10.5, "r²SCAN-D4": 10.86, "B2GP-PLYP-D3(BJ)": 10.41, "CCSD(T)": 10.47}, {"member": "e⁻ + Ru(OH)2 → Ru(OH)⁺ + OH + 2 e⁻", "ωB97M-V": 11.56, "PBE0-D3(BJ)": 11.56, "r²SCAN-D4": 11.71, "B2GP-PLYP-D3(BJ)": 11.62, "CCSD(T)": 11.74}, {"member": "e⁻ + Ru(OH)3 → Ru(OH)2⁺ + OH + 2 e⁻", "note": "The doublet of Ru(OH)2⁺ lies too close to its quartet to be sure of its spin.", "ωB97M-V": 11.72, "PBE0-D3(BJ)": 11.58, "r²SCAN-D4": 11.63, "B2GP-PLYP-D3(BJ)": 11.67, "CCSD(T)": 11.76}, {"member": "e⁻ + Ru(OH)4 → Ru(OH)3⁺ + OH + 2 e⁻", "ωB97M-V": 11.4, "PBE0-D3(BJ)": 11.17, "r²SCAN-D4": 11.14, "B2GP-PLYP-D3(BJ)": 11.31, "CCSD(T)": 11.43}], "agreement": {"margin": 0.05, "all methods": {"on_each_member's_sign": {"agree": 4, "disagree": 0}, "on_each_pair's_order": {"agree": 5, "disagree": 1}}, "PBE0-D3(BJ) against ωB97M-V": {"on_each_member's_sign": {"agree": 4, "disagree": 0}, "on_each_pair's_order": {"agree": 5, "disagree": 0, "too_close_to_tell": 1}, "mean_difference": -0.05, "mean_absolute_difference_as_percent_of_the_mean_size": 1.2, "mean_absolute_difference_in_changes_between_members_as_percent_of_their_mean_size": 30.9}, "r²SCAN-D4 against ωB97M-V": {"on_each_member's_sign": {"agree": 4, "disagree": 0}, "on_each_pair's_order": {"agree": 5, "disagree": 1}, "mean_difference": 0.0825, "mean_absolute_difference_as_percent_of_the_mean_size": 2.3, "mean_absolute_difference_in_changes_between_members_as_percent_of_their_mean_size": 60.3}, "B2GP-PLYP-D3(BJ) against ωB97M-V": {"on_each_member's_sign": {"agree": 4, "disagree": 0}, "on_each_pair's_order": {"agree": 5, "disagree": 0, "too_close_to_tell": 1}, "mean_difference": 0.0, "mean_absolute_difference_as_percent_of_the_mean_size": 0.6, "mean_absolute_difference_in_changes_between_members_as_percent_of_their_mean_size": 14.3}, "CCSD(T) against ωB97M-V": {"on_each_member's_sign": {"agree": 4, "disagree": 0}, "on_each_pair's_order": {"agree": 5, "disagree": 0, "too_close_to_tell": 1}, "mean_difference": 0.0975, "mean_absolute_difference_as_percent_of_the_mean_size": 0.9, "mean_absolute_difference_in_changes_between_members_as_percent_of_their_mean_size": 12.7}}}, {"quantity": "the threshold at 0 K of dissociative attachment, with the electron on what remains, in eV", "methods_and_checks": ["A threshold is the least energy that an electron has to bring for the parts at rest, with no barrier or resonance calculated, and a negative one means that the step gives out energy. Single points in PySCF, in a triple-zeta basis with diffuse functions (quadruple zeta for CCSD(T)), on ωB97X-D3(BJ) structures, with a shared spin–orbit shift and, unless the value is vertical, zero-point energy. A member may never have been made. Each ion has the lowest form that any start reached. Other isomers weren't searched for, and may lie lower. Thresholds of attachment aren't checked against measurements."], "members": [{"member": "e⁻ + Ru(OH) → Ru⁻ + OH", "note": "One determinant may give only part of the spin–orbit lowering of the free Ru⁻, so thresholds that produce it may be too high.", "ωB97M-V": 2.5, "PBE0-D3(BJ)": 2.42, "r²SCAN-D4": 2.51, "B2GP-PLYP-D3(BJ)": 2.4, "CCSD(T)": 2.23}, {"member": "e⁻ + Ru(OH)2 → Ru(OH)⁻ + OH", "note": "The triplet of Ru(OH)⁻ lies too close to its quintet to be sure of its spin.", "ωB97M-V": 3.03, "PBE0-D3(BJ)": 3.05, "r²SCAN-D4": 3.03, "B2GP-PLYP-D3(BJ)": 3.01, "CCSD(T)": 2.9}, {"member": "e⁻ + Ru(OH)3 → Ru(OH)2⁻ + OH", "ωB97M-V": 1.47, "PBE0-D3(BJ)": 1.58, "r²SCAN-D4": 1.74, "B2GP-PLYP-D3(BJ)": 1.46, "CCSD(T)": 1.38}, {"member": "e⁻ + Ru(OH)4 → Ru(OH)3⁻ + OH", "note": "The triplet of Ru(OH)3⁻ lies too close to its singlet to be sure of its spin.", "ωB97M-V": 1.43, "PBE0-D3(BJ)": 1.52, "r²SCAN-D4": 1.76, "B2GP-PLYP-D3(BJ)": 1.48, "CCSD(T)": 1.38}], "agreement": {"margin": 0.05, "all methods": {"on_each_member's_sign": {"agree": 4, "disagree": 0}, "on_each_pair's_order": {"agree": 5, "disagree": 0, "too_close_to_tell": 1}}, "PBE0-D3(BJ) against ωB97M-V": {"on_each_member's_sign": {"agree": 4, "disagree": 0}, "on_each_pair's_order": {"agree": 5, "disagree": 0, "too_close_to_tell": 1}, "mean_difference": 0.035, "mean_absolute_difference_as_percent_of_the_mean_size": 3.6, "mean_absolute_difference_in_changes_between_members_as_percent_of_their_mean_size": 11.0}, "r²SCAN-D4 against ωB97M-V": {"on_each_member's_sign": {"agree": 4, "disagree": 0}, "on_each_pair's_order": {"agree": 5, "disagree": 0, "too_close_to_tell": 1}, "mean_difference": 0.152, "mean_absolute_difference_as_percent_of_the_mean_size": 7.2, "mean_absolute_difference_in_changes_between_members_as_percent_of_their_mean_size": 21.4}, "B2GP-PLYP-D3(BJ) against ωB97M-V": {"on_each_member's_sign": {"agree": 4, "disagree": 0}, "on_each_pair's_order": {"agree": 5, "disagree": 0, "too_close_to_tell": 1}, "mean_difference": -0.02, "mean_absolute_difference_as_percent_of_the_mean_size": 2.1, "mean_absolute_difference_in_changes_between_members_as_percent_of_their_mean_size": 7.9}, "CCSD(T) against ωB97M-V": {"on_each_member's_sign": {"agree": 4, "disagree": 0}, "on_each_pair's_order": {"agree": 5, "disagree": 0, "too_close_to_tell": 1}, "mean_difference": -0.135, "mean_absolute_difference_as_percent_of_the_mean_size": 6.4, "mean_absolute_difference_in_changes_between_members_as_percent_of_their_mean_size": 12.0}}}]}